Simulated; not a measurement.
{"formula": "KGdMnTe3", "space_group": "Cmcm", "property": "band gap", "method": {"name": "HSE06, without phonons or spin–orbit coupling, but for the values that name the coupling", "program": "dft", "known_error": "In our tests on 44 magnetic insulators of 3d metals, HSE06 missed the measured gap, mostly an edge of absorption, by 0.7 eV on average, and was usually too wide."}, "notes": ["Whether the gap is direct is judged in the zone of the magnetic cell, which is twice as large as the crystal's primitive cell and folds its bands.", "That is with the moments along c, and is only an estimate, since a magnet's band edges may be other states in the two methods.", "The remaining notes are on the crystal's structure and ground state.", "r²SCAN+rVV10 can choose the wrong magnetic order, or give one to a crystal that really has none."], "caution": "The crystal's structure or ground state is in some doubt; see the notes after the results.", "structure": {"cell": {"a": 4.428, "b": 15.373, "c": 11.734}, "sites": [["K", "4c", 0, 0.2502, 0.25], ["Gd", "4a", 0, 0, 0], ["Mn", "4c", 0, 0.5358, 0.25], ["Te", "4c", 0, 0.9292, 0.25], ["Te", "8f", 0, 0.3659, 0.5607]], "relaxed_in": "r²SCAN+rVV10", "starting_structure": "a calculated one from the Open Quantum Materials Database"}, "values": {"band_gap_eV": 2.15, "gap_type": "indirect", "least_direct_gap_eV": 2.3, "band_gap_with_spin_orbit_eV": 1.95}, "ground_state": {"method": "r²SCAN+rVV10", "program": "dft", "energy_above_hull_meV_per_atom": 4, "band_gap_eV": 1.71, "band_gap_with_spin_orbit_eV": 1.51, "magnetic_order": "antiferromagnetic"}, "notes_on_the_results": {"notes": ["The gap with spin–orbit coupling is HSE06's, less the 0.20 eV that the coupling takes from the gap in r²SCAN+rVV10 on this structure.", "The remaining notes are on the crystal's structure and ground state.", "In its magnetic order, a distortion shifts atoms by up to 0.02 Å, which is averaged out in the structure that is given.", "The ground state's band edges weren't searched for again with spin–orbit coupling, so its gap with that may be too wide."]}, "run_times": {"this_property": ["HSE06 single point with band energies (24 atoms, 12 k-points, bands at 7 k-points, spin-polarised): 4.2 min on 32 vCPUs (Intel Xeon).", "PBEsol+U single point (24 atoms, 4 k-points, spin-polarised): 23 s on 4 vCPUs (Intel Xeon).", "HSE06 single point (24 atoms, 12 k-points, spin-polarised): 2.2 min on 32 vCPUs (Intel Xeon).", "Together these used 3.5 vCPU-hours."]}}